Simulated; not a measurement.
{"formula": "Sc3Pd2PtGa3", "space_group": "P-62m", "property": "Bader charges", "method": {"name": "r²SCAN, with Bader's analysis of the density", "program": "our DFT code", "known_error": "In our tests on over 100 crystals, our DFT code's and VASP's mean charges of an element differed by 0.01 e in the median, and by about 0.3 e at most, in perchlorates, where our DFT code's match a calculation with all the electrons."}, "notes": ["A Bader charge is not an oxidation state: in a salt it's usually smaller, and in an alloy it also counts how the atoms share the space.", "Our own script averages the atoms' charges, and gives any maximum of the density on a bond between two like atoms of a non-metal or metalloid to those atoms.", "Electrons between the atoms, as in an electride, count as an atom's unless the density has a maximum there.", "The values leave out spin–orbit coupling."], "values": {"mean_charges_e": {"Sc": 1.61, "Pd": -1.52, "Pt": -1.56, "Ga": -0.08}, "mean_basin_volumes_Å3": {"Sc": 10.9, "Pd": 23.8, "Pt": 23.4, "Ga": 17.1}}, "structure": {"cell": {"a": 7.249, "c": 3.409}, "sites": [["Sc", "3f", 0.395, 0, 0], ["Pd", "2d", "1/3", "2/3", 0.5], ["Pt", "1a", 0, 0, 0], ["Ga", "3g", 0.7274, 0, 0.5]], "relaxed_in": "r²SCAN", "starting_structure": "a calculated one from the Open Quantum Materials Database"}, "ground_state": {"method": "r²SCAN", "program": "our DFT code", "energy_above_hull_meV_per_atom": 27, "magnetic_order": "none"}, "run_times": {"this_property": ["Our DFT code, r²SCAN single point with Bader charges (9 atoms, 686 k-points): 29 s on 4 vCPUs (AMD EPYC)."]}}